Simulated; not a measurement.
{"formula": "Bi2O2Se", "space_group": "I4/mmm", "property": "point defect", "of": {"defect": "O vacancy"}, "method": {"name": "HSE06 supercell at one k-point, with the atoms relaxed from where r²SCAN left them after a search in PBEsol, and corrected for its size, with r²SCAN's changes of energy in a larger supercell of 120 atoms", "program": "VASP 6.6.1, with our DFT code for the band gap and the permittivities, and pydefect 0.10.1 for the correction", "known_error": "Seven anion vacancies' levels were 0.5 eV from measured ones on average; those tests had no larger supercell and no relaxation in the hybrid."}, "notes": ["A shallow level's depth isn't the hybrid's own, since the model takes its mass and permittivity from the study in r²SCAN.", "The remaining notes are on the crystal's structure and ground state.", "Without spin–orbit coupling, the gap in r²SCAN of a compound of Pb, Bi or Po can be far wider than the real one, as it is in PbTe and Bi₂Te₃.", "With spin–orbit coupling a gap in r²SCAN is usually too narrow, so it needn't be nearer the real one than the gap without."], "caution": "Some of these results are doubtful; see the notes after them.", "values": {"host_band_gap_eV": 1.08, "stable_charges": [2, 1, 0], "further_charges_may_be_stable": true, "transition_levels": [{"charges": "+2/+1", "above_valence_band_eV": 1.08, "below_conduction_band_eV": 0.0, "kind": "shallow donor"}, {"charges": "+1/0", "above_valence_band_eV": 1.08, "below_conduction_band_eV": 0.0, "kind": "shallow donor"}]}, "structure": {"cell": {"a": 3.893, "c": 12.287}, "sites": [["Bi", "4e", 0, 0, 0.3524], ["O", "4d", 0, 0.5, 0.25], ["Se", "2a", 0, 0, 0]], "relaxed_in": "r²SCAN", "starting_structure": "a calculated one from the Materials Project"}, "ground_state": {"method": "r²SCAN", "program": "our DFT code", "energy_above_hull_meV_per_atom": 0, "magnetic_order": "none"}, "notes_on_the_results": {"notes": ["Charges from +2 to 0 were calculated, in a supercell of 60 atoms whose images lie 11.0 Å apart. There, at one mean-value k-point, away from Γ, VASP relaxed six defect structures with PBEsol, and then, with r²SCAN, the best at each charge that the defect held. A relaxation stops, often at its first step in the second functional, once it is predicted to gain under 4 meV more in the first or 8 meV in the second, and that gain is counted. One that runs out of steps may have up to 50 meV left. The size correction (after Kumagai and Oba) uses a static permittivity taken as 165 to over 200 by axis. In our DFT code's perturbation theory with r²SCAN a polar vibration is too near zero in frequency to fix the permittivity, and that vibration is taken as real and very soft.", "VASP then relaxed the perfect cell and three of the defect's structures in HSE06, on the same lattice. The perfect cell's atoms moved by up to 0.01 Å, which gained 0.01 eV, and the defect's structures were given the same moves beforehand. The valence-band top is the perfect cell's highest level, moved by r²SCAN's step from its k-point to the true top. The gap of 1.08 eV is HSE06's by our DFT code on r²SCAN's structure, less the 0.01 eV by which relaxing narrowed it at the cell's k-point. These values leave out spin–orbit coupling, which narrows the ground state's gap by 0.26 eV.", "With r²SCAN, VASP also relaxed the states that are stable or nearly so in a larger supercell, of 120 atoms whose images lie 14.0 Å apart, and corrected them likewise. That changed their energies by −0.08 eV at +2, +0.06 eV at +1 and +0.14 eV at 0. HSE06 wasn't run in that cell, and its energies at those charges are given the same changes.", "As the Fermi level rises through the gap, the defect's charge goes from +2 to +1, then 0. (+2/+1) is shallow: no deeper state of its electron was found, and a hydrogen-like model with a calculated band mass of 0.19 free-electron masses binds it by under 0.01 eV. (+1/0) is shallow: no deeper state of its electron was found, and a hydrogen-like model with a calculated band mass of 0.19 free-electron masses binds it by under 0.01 eV. No negative state was found to be stable in the gap.", "Counting from the valence-band top, the study from r²SCAN's energies, in HSE06's gap of 1.09 eV on r²SCAN's structure, has (+2/+1) shallow, under 0.01 eV from the conduction-band bottom by a hydrogen-like model; (+1/0) shallow, under 0.01 eV from the conduction-band bottom by a hydrogen-like model.", "At a charge of +2, its 4 nearest Bi (at first 2.31 Å away) move about 0.3 Å outwards, and its 4 nearest O (at first 2.75 Å away) move by under 0.05 Å on average.", "At a charge of 0 it can rearrange, but the best such structure that was found misses being stable by 0.23 eV where it comes nearest: its 4 nearest Bi (at first 2.31 Å away) move by up to 0.3 Å outwards and 0.3 Å inwards, and its 4 nearest O (at first 2.75 Å away) move about 0.05 Å outwards.", "The defect's own relaxation in HSE06 gained 0.06 eV at +2, 0.05 eV at +1 and 0.04 eV at 0.", "No run was made at a negative charge, since the search stops where PBEsol shows no level of the defect's own for more electrons, so such a state isn't ruled out."]}, "run_times": {"this_property": ["Our DFT code, r²SCAN single point, 2 runs (5 atoms): 5 s (100 k-points) and 5 s (400 k-points) on 4 vCPUs (AMD EPYC).", "Our DFT code, HSE06 single point with band energies (5 atoms, 147 k-points, bands at 4 k-points): 31 s on 16 vCPUs (AMD EPYC).", "Our DFT code, r²SCAN single point with band energies (5 atoms, 243 k-points, bands at 4 k-points): 6 s on 4 vCPUs (AMD EPYC).", "Our DFT code, r²SCAN DFPT Γ-point phonons, permittivity and Born charges with their ground state (5 atoms, 147 k-points, 1,176-point k-mesh for the density and further k-points of its own for the field's response): 49 s on 4 vCPUs (AMD EPYC).", "Our DFT code, r²SCAN DFPT Γ-point phonons with their ground state (5 atoms, 800 k-points): 22 s on 16 vCPUs (AMD EPYC).", "pydefect, finite-size charge corrections, 10 runs: 2 to 3 s each on 4 vCPUs (AMD EPYC), summing to 29 s.", "Its runs, timed or not, include those on the perfect crystal, and the semilocal search for the defect's structures."]}}